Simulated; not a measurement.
{"formula": "Bi2CuScS5", "space_group": "Cmc2_1", "property": "Seebeck coefficient against doping and temperature", "of": {"carriers": "holes"}, "method": {"name": "Boltzmann equation at a constant relaxation time, on HSE06's bands with spin–orbit coupling, as our own script fitted them to its levels and r²SCAN's", "program": "The DFT code and BoltzTraP2 26.3.1", "known_error": "In our tests on 16 doped crystals with gaps under 1 eV in r²SCAN, it missed 66 measured coefficients by 20 μV/K in the median, and nine in ten by under 70."}, "notes": ["BoltzTraP2 interpolated the bands from 140 k-points that symmetry leaves distinct, and misses further points near the edges by about 3 meV.", "Each mass is that of one parabolic band with as many holes and the same conductivity or Seebeck coefficient.", "While one sign of carrier conducts, the coefficient depends on how the relaxation time changes with energy, and not on its length. The second set of values has scattering in proportion to the density of states, which in doped crystals missed measurements by more, nearly always falling short, and sometimes had the wrong sign.", "Doping only moves the Fermi level in the static crystal's bands, which is crude at 10²¹ per cm³. Phonon drag and polarons are left out, and whether the crystal can be so doped or so heated isn't calculated.", "The remaining notes are on the crystal's structure and ground state.", "r²SCAN puts Cu's and Ag's filled d levels too high, so such a compound's gap is typically 0.6 to 1.1 eV too narrow, and can close.", "With spin–orbit coupling a gap in r²SCAN is usually too narrow, so it needn't be nearer the real one than the gap without."], "caution": "Some of these results are doubtful; see the notes after them.", "structure": {"cell": {"a": 3.858, "b": 18.015, "c": 11.898}, "sites": [["Bi", "4a", 0, 0.092, 0], ["Bi", "4a", 0, 0.1474, 0.4049], ["Cu", "4a", 0, 0.4264, 0.1854], ["Sc", "4a", 0, 0.1989, 0.7363], ["S", "4a", 0, 0.0593, 0.7858], ["S", "4a", 0, 0.2911, 0.389], ["S", "4a", 0, 0.3099, 0.0961], ["S", "4a", 0, 0.3462, 0.7497], ["S", "4a", 0, 0.4934, 0.0234]], "relaxed_in": "r²SCAN", "starting_structure": "a calculated one from the Alexandria database"}, "values": {"net_doping_per_cm3": [1e+18, 1e+19, 1e+20, 1e+21], "seebeck_coefficient_microvolt_per_K": {"300 K": [563, 365, 174, 52], "600 K": [653, 455, 261, 113], "900 K": [710, 521, 326, 156]}, "seebeck_coefficient_with_scattering_by_density_of_states_microvolt_per_K": {"300 K": [516, 321, 141, -22], "600 K": [595, 397, 201, 35], "900 K": [626, 452, 256, 87]}, "seebeck_coefficient_by_axis_microvolt_per_K": {"a": {"300 K": [563, 365, 174, 64], "600 K": [659, 461, 268, 125], "900 K": [723, 530, 335, 165]}, "b": {"300 K": [496, 300, 147, 110], "600 K": [723, 527, 349, 200], "900 K": [630, 614, 421, 233]}, "c": {"300 K": [565, 368, 177, 1], "600 K": [628, 430, 232, 42], "900 K": [660, 471, 273, 84]}}, "conductivity_over_relaxation_time_1e18_per_ohm_m_s": {"300 K": [0.025, 0.25, 2.3, 13], "600 K": [0.019, 0.19, 1.8, 12], "900 K": [0.015, 0.14, 1.4, 11]}, "conductivity_over_relaxation_time_by_axis_1e18_per_ohm_m_s": {"a": {"300 K": [0.057, 0.56, 5.3, 32], "600 K": [0.043, 0.43, 4.2, 31], "900 K": [0.035, 0.35, 3.4, 29]}, "b": {"300 K": [0.00068, 0.0065, 0.042, 0.54], "600 K": [0.00051, 0.0051, 0.049, 0.61], "900 K": [0.00067, 0.0061, 0.061, 0.7]}, "c": {"300 K": [0.017, 0.17, 1.6, 7.7], "600 K": [0.012, 0.12, 1.1, 5.9], "900 K": [0.0078, 0.077, 0.73, 4.5]}}, "undoped_seebeck_coefficient_microvolt_per_K": {"900 K": -298}, "undoped_seebeck_coefficient_with_scattering_by_density_of_states_microvolt_per_K": {"900 K": -572}, "undoped_seebeck_coefficient_by_axis_microvolt_per_K": {"a": {"900 K": -73}, "b": {"900 K": -878}, "c": {"900 K": -348}}, "undoped_conductivity_over_relaxation_time_1e18_per_ohm_m_s": {"900 K": 0.0021}, "undoped_conductivity_over_relaxation_time_by_axis_1e18_per_ohm_m_s": {"a": {"900 K": 0.0037}, "b": {"900 K": 0.0013}, "c": {"900 K": 0.0012}}, "undoped_carriers_of_each_sign_per_cm3": {"900 K": 4.7e+16}, "fermi_level_below_the_valence_band_top_eV": {"300 K": [-0.11, -0.05, 0.02, 0.16], "600 K": [-0.28, -0.16, -0.03, 0.14], "900 K": [-0.47, -0.29, -0.11, 0.11]}, "conductivity_mass_in_electron_masses": {"300 K": [1.1, 1.1, 1.2, 2.1], "600 K": [1.5, 1.5, 1.6, 2.3], "900 K": [1.9, 1.9, 2.0, 2.5]}, "seebeck_mass_in_electron_masses": {"300 K": [1.7, 1.7, 1.6, 1.8], "600 K": [1.7, 1.7, 1.7, 2.1], "900 K": [1.9, 1.9, 1.9, 2.2]}, "highest_power_factor_over_relaxation_time_1e10_W_per_m_K2_s": {"300 K": 7.1, "600 K": 16, "900 K": 28}, "doping_at_that_power_factor_per_cm3": {"300 K": 1e+20, "600 K": 1e+21, "900 K": 1e+21}, "seebeck_coefficient_at_that_power_factor_microvolt_per_K": {"300 K": 168, "600 K": 113, "900 K": 156}, "gap_of_these_bands_eV": 1.32}, "ground_state": {"method": "r²SCAN", "program": "dft", "energy_above_hull_meV_per_atom": 21, "magnetic_order": "none"}, "notes_on_the_results": {"notes": ["The bands are r²SCAN's, corrected by a fit to HSE06's own levels at 48 k-points. Near the edges the fit misses a point that is left out of it by about 11 meV, on average.", "The bands have a gap of 1.32 eV, against a gap of 0.75 eV in r²SCAN with spin–orbit coupling.", "Within 0.3 eV of their top, the valence bands have maxima at Γ (one valley), at a point near k = (0, 0.37, 0) (2 valleys, in one spin–orbit branch, 0.11 eV lower), at a point near k = (0, 0.5, 0) (2 valleys, in one spin–orbit branch, 0.13 eV lower), at the zone-boundary point k = (0, 1, 0.5) (one valley, in one spin–orbit branch, 0.16 eV lower) and further off at other points. Here k is in the reciprocal axes of the conventional cell. Near the valence band's top the fit misses one of HSE06's own levels by 73 meV, so a valley there may be only the fit's, and the holes' masses and coefficients may be well off. Valleys with a barrier of under 15 meV between them count as one. Where the coupling parts the spins, a valley that is named for a point may lie beside it.", "At 900 K and light doping, the undoped crystal's own electrons and holes shrink the second set's values, which then hang on the gap.", "The undoped values hang on the gap, and the coefficient above all on the assumption that electrons and holes have the same relaxation time. At 900 K they hold only for a perfect crystal, since a real one's defects can outnumber so few carriers. At 300 and 600 K the gap is too wide for the sums to give them.", "The values without an axis are for grains of all orientations side by side. It can conduct under 5% as well along b as it does at best, so the coefficient there is of little use, and a few carriers of the other sign can set it.", "The highest power factor is sought among the dopings of 10¹⁷ to 10²¹ per cm³ that give the coefficient the carriers' own sign, and leave the Fermi level within 0.5 eV of the gap. At 600 and 900 K it is still rising at one of those limits."]}, "run_times": {"this_property": ["r²SCAN+SOC single point with band energies, 6 runs (18 atoms, 24 k-points): from 12 s (bands at 6 k-points) to 93 s (bands at 50 k-points) on 16 vCPUs, summing to 4.4 min.", "Gaussian-process model of a hybrid's correction to the bands, 4 runs: 1 to 2 s each on 4 vCPUs (AMD EPYC), summing to 5 s.", "HSE06+SOC single point with band energies, 4 runs (18 atoms, 10 k-points, light settings): from 3.8 min (bands at 9 k-points) to 4.0 min (bands at 12 k-points) on 32 vCPUs (Intel Xeon), summing to 16 min.", "BoltzTraP2, band interpolation and Boltzmann transport (18 atoms, 26 bands, 140 irreducible k-points): 4 s on 4 vCPUs (AMD EPYC).", "BoltzTraP2, band interpolation and search for valleys (18 atoms, 26 bands, 140 irreducible k-points): 2 s on 4 vCPUs (AMD EPYC).", "Together these used 9.5 vCPU-hours."]}}